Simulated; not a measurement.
{"formula": "PbIn6Cl8", "space_group": "R-3", "property": "orbital make-up of the electronic states", "method": {"name": "r²SCAN+rVV10, with Löwdin's projections of the states", "program": "our DFT code", "known_error": "In our tests on 61 crystals, our DFT code and VASP agreed within 0.05 eV on a centre and 1 point on a share nine times in ten, but another choice of orbitals often changes a share by 10 to 60% of itself, and typically moves a centre by 0.1 eV, or by 0.3 for an early metal's d and 0.7 for a metal's p."}, "notes": ["Our DFT code projects the states on free atoms' orbitals, made orthogonal by Löwdin's method, and our own script averages over energy, so counts and shares are approximate.", "A shell's centre is the mean energy of the middle 80% of its filled states, over all its element's atoms, and its marks are the means around their 10% and 90% points. Its count includes its share of the bonds, so a formally empty shell has one too.", "Energies are from the valence-band top, and states are counted down to −17 eV. A shell may have gaps between its marks, so its centre is a mean and needn't be a level. Weight in a distant band can pull a mark far out, and the centre too.", "The shares of the highest filled and the lowest empty state are means over any states that are degenerate with them. Those within 0.3 eV can differ, since a flatter band nearby can outweigh that state.", "The rest of the states lies in shells that aren't named, such as most elements' outer s, or in no orbital, as between the atoms.", "These states are calculated without spin–orbit coupling, which would split In 5p and Pb 6p.", "The remaining notes are on the crystal's structure and ground state.", "Without spin–orbit coupling, the gap in r²SCAN+rVV10 of a halide of Tl or Pb is typically about 10% too narrow.", "With spin–orbit coupling a gap in r²SCAN+rVV10 is usually too narrow, so it needn't be nearer the real one than the gap without."], "values": {"filled_shells": {"Pb 6s": {"electrons_per_atom": 1.9, "centre_eV": -6.59, "lower_mark_eV": -8.4, "upper_mark_eV": -1.2}, "Pb 6p": {"electrons_per_atom": 1.3, "centre_eV": null, "lower_mark_eV": null, "upper_mark_eV": -2.2}, "In 5s": {"electrons_per_atom": 1.8, "centre_eV": -2.22, "lower_mark_eV": -5.0, "upper_mark_eV": -0.2}, "In 5p": {"electrons_per_atom": 0.9, "centre_eV": null, "lower_mark_eV": null, "upper_mark_eV": -0.5}, "Cl 3p": {"electrons_per_atom": 5.4, "centre_eV": -2.81, "lower_mark_eV": -4.5, "upper_mark_eV": -1.2}}, "shares_within_0.3_eV_of_the_valence_band_top_percent": {"In 5s": 51, "Cl 3p": 36, "In 5p": 10, "Pb 6s": 1, "Pb 6p": 1, "the rest": 1}, "shares_within_0.3_eV_of_the_conduction_band_bottom_percent": {"In 5p": 69, "Pb 6p": 11, "Cl 3p": 7, "In 5s": 2, "the rest": 11}, "shares_of_the_highest_filled_state_percent": {"In 5s": 50, "Cl 3p": 39, "In 5p": 7, "Pb 6s": 3, "the rest": 1}, "shares_of_the_lowest_empty_state_percent": {"In 5p": 68, "Pb 6p": 13, "Cl 3p": 6, "In 5s": 1, "the rest": 13}}, "structure": {"cell": {"a": 9.623, "c": 17.823}, "sites": [["Pb", "3a", 0, 0, 0], ["In", "18f", 0.0543, 0.3099, 0.248], ["Cl", "6c", 0, 0, 0.2747], ["Cl", "18f", 0.0263, 0.7688, 0.91]], "relaxed_in": "r²SCAN+rVV10", "starting_structure": "a calculated one from the Alexandria database"}, "ground_state": {"method": "r²SCAN+rVV10", "program": "our DFT code", "energy_above_hull_meV_per_atom": 58, "magnetic_order": "none"}, "notes_on_the_results": {"notes": ["Part of Pb 6p lies far down, among the s bands, which pull its lower mark down to −15.1 eV, and can pull its centre too, which comes out at −5.28 eV, so neither is given as a value.", "Part of In 5p lies far down, among the s bands, which pull its lower mark down to −15.1 eV, and can pull its centre too, which comes out at −4.41 eV, so neither is given as a value."]}, "run_times": {"this_property": ["Our DFT code, r²SCAN+rVV10 single point with density of states (15 atoms, 4×4×4 k-mesh, 8×8×8 k-mesh for the density of states): 39 s on 16 vCPUs (Intel Xeon)."]}}